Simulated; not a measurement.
{"material": "amorphous Al₀.₆Si₀.₄O₁.₀₃N₀.₄₄ on GaN", "family": "amorphous insulators on GaN and silicon carbide", "design": {"channel": "GaN", "host": "Al", "guest": "Si", "share": 0.4, "nitrogen": 0.3}, "what": "one periodic stack of amorphous Al₀.₆Si₀.₄O₁.₀₃N₀.₄₄ and GaN(0001), with two interfaces", "formula": "Al33Ga120H18N147O62Si22", "method": "Quenched from the melt with the learned potential PET-MAD, and partly relaxed in r²SCAN with the channel's inner planes held. The barriers use this stack's line-up, HSE06 edges for the channel, and dielectric-dependent PBE0 edges for the vibrating glass. The channel is two mirrored halves, whose backs are capped with hydrogen and face each other across a gap.", "check_against_measurements": {"summary": "Barriers for holes were compared with 18 photoemission values from three groups, mostly of simple oxides on GaN. A change of insulator within one group's values was 0.63 eV off, against 1.03 eV for predicting no change, but among the metal oxides alone it was hardly better than predicting no change. Barriers for electrons failed the same check (1.6 eV off, no better than no change), and oxynitrides, the interface's own dipole and the other properties are unchecked.", "properties": {"barrier for holes": {"bar": "missed, with an error in a change of 0.63 eV, where 0.5 was allowed and predicting no change gives 1.03", "least_change_taken_as_resolved": "0.65 eV"}}, "failed": {"barrier for electrons": "an error in a change of 1.63 eV, against a bar of 0.50 and 1.60 for predicting no change"}}, "known_limit": "Against 12 measured cases on GaN and SiC, ten of this method's conduction edges were within about 0.8 eV, as often high as low. MgO's was about 3 eV too low, and that of an oxide of Al and Ti 1.5 eV too high. So a change in the barrier for electrons between insulators was no better than predicting none.", "caveats": ["By our own rule, a cell is partly crystallised if its cations' strongest Bragg peak is over half a perfect crystal's. Glassy ones have 0.15 to 0.4 of it, and some lie between.", "The hybrid's gaps of these glasses can miss those of real films by about 2 eV either way. Silica's is 9.9 eV against a measured 8.9 (Afanas'ev and Stesmans, 2000), and MgO's barriers on GaN are 2.3 eV for holes and 0.1 for electrons, against a measured 1.2 and 2.8 (Supardan and colleagues, 2019)."], "against_photoemission": "This very pair wasn't compared. In the check's Al₂O₃ on GaN, the insulator's conduction edge over the channel's valence edge is 0.13 eV above the median of 3 series of measurements (whose values span 0.8 eV), and the barrier for holes is within 0.1 eV of the median of 2 series of measurements (whose values span 0.8 eV). In the check's Al₀.₆₄Ti₀.₃₆O₁.₆₈ on GaN, the insulator's conduction edge over the channel's valence edge is 1.55 eV above one group's measured value, and the barrier for holes is 0.66 eV above one group's measured value. Nitrogen moves the valence edge, and this design may miss by another amount.", "quench_ps": 13.8, "partly_crystallised": false, "strongest_bragg_peak_of_the_cations": 0.208, "barriers_ev": {"electrons": 2.851, "holes": 0.293}, "r2scan_gap_at_one_k_point_ev": 0.455, "largest_force_left_ev_angstrom": 0.104, "structure_from_learned_potential": {"lattice_angstrom": [[9.567, 5.524, 0.0], [-9.567, 5.524, 0.0], [0.0, 0.0, 47.621]], "sites_fractional": [["Ga", 0.9851, 0.4895, 0.5915], ["Ga", 0.1658, 0.8331, 0.5911], ["Ga", 0.9894, 0.9858, 0.5922], ["Ga", 0.1661, 0.3276, 0.5882], ["Ga", 0.3337, 0.6617, 0.5892], ["Ga", 0.3315, 0.1623, 0.5903], ["Ga", 0.5027, 0.4983, 0.5877], ["Ga", 0.6679, 0.8348, 0.5855], ["Ga", 0.4977, 0.9901, 0.5901], ["Ga", 0.6618, 0.3192, 0.5859], ["Ga", 0.8308, 0.6637, 0.5849], ["Ga", 0.8369, 0.163, 0.5907], ["N", 0.1607, 0.6601, 0.5794], ["N", 0.334, 0.9966, 0.5765], ["N", 0.1603, 0.1553, 0.5772], ["N", 0.3326, 0.4962, 0.5756], ["N", 0.496, 0.8284, 0.5745], ["N", 0.4957, 0.3272, 0.5746], ["N", 0.6653, 0.6664, 0.5738], ["N", 0.8369, 0.9998, 0.575], ["N", 0.6663, 0.1553, 0.5757], ["N", 0.8251, 0.4937, 0.5741], ["N", 0.0007, 0.8295, 0.5755], ["N", 0.0009, 0.3322, 0.5765], ["Ga", 0.1653, 0.6657, 0.536], ["Ga", 0.3338, 1.0, 0.5352], ["Ga", 0.1656, 0.1642, 0.5355], ["Ga", 0.3332, 0.4998, 0.5345], ["Ga", 0.4992, 0.8334, 0.534], ["Ga", 0.4988, 0.3323, 0.5341], ["Ga", 0.6661, 0.6665, 0.5334], ["Ga", 0.8353, 0.0011, 0.5345], ["Ga", 0.6669, 0.1641, 0.5346], ["Ga", 0.8328, 0.4991, 0.5337], ["Ga", 0.0012, 0.8345, 0.5346], ["Ga", 0.9999, 0.3333, 0.5352], ["N", 0.0, 0.5, 0.5212], ["N", 0.1667, 0.8333, 0.5212], ["N", 0.0, 0.0, 0.5212], ["N", 0.1667, 0.3333, 0.5212], ["N", 0.3333, 0.6667, 0.5212], ["N", 0.3333, 0.1667, 0.5212], ["N", 0.5, 0.5, 0.5212], ["N", 0.6667, 0.8333, 0.5212], ["N", 0.5, 0.0, 0.5212], ["N", 0.6667, 0.3333, 0.5212], ["N", 0.8333, 0.6667, 0.5212], ["N", 0.8333, 0.1667, 0.5212], ["Ga", 0.0, 0.5, 0.4801], ["Ga", 0.1667, 0.8333, 0.4801], ["Ga", 0.0, 0.0, 0.4801], ["Ga", 0.1667, 0.3333, 0.4801], ["Ga", 0.3333, 0.6667, 0.4801], ["Ga", 0.3333, 0.1667, 0.4801], ["Ga", 0.5, 0.5, 0.4801], ["Ga", 0.6667, 0.8333, 0.4801], ["Ga", 0.5, 0.0, 0.4801], ["Ga", 0.6667, 0.3333, 0.4801], ["Ga", 0.8333, 0.6667, 0.4801], ["Ga", 0.8333, 0.1667, 0.4801], ["N", 0.1667, 0.6667, 0.4667], ["N", 0.3333, 1.0, 0.4667], ["N", 0.1667, 0.1667, 0.4667], ["N", 0.3333, 0.5, 0.4667], ["N", 0.5, 0.8333, 0.4667], ["N", 0.5, 0.3333, 0.4667], ["N", 0.6667, 0.6667, 0.4667], ["N", 0.8333, 1.0, 0.4667], ["N", 0.6667, 0.1667, 0.4667], ["N", 0.8333, 0.5, 0.4667], ["N", 0.0, 0.8333, 0.4667], ["N", 1.0, 0.3333, 0.4667], ["Ga", 0.1667, 0.6667, 0.4256], ["Ga", 0.3333, 1.0, 0.4256], ["Ga", 0.1667, 0.1667, 0.4256], ["Ga", 0.3333, 0.5, 0.4256], ["Ga", 0.5, 0.8333, 0.4256], ["Ga", 0.5, 0.3333, 0.4256], ["Ga", 0.6667, 0.6667, 0.4256], ["Ga", 0.8333, 1.0, 0.4256], ["Ga", 0.6667, 0.1667, 0.4256], ["Ga", 0.8333, 0.5, 0.4256], ["Ga", 0.0, 0.8333, 0.4256], ["Ga", 1.0, 0.3333, 0.4256], ["N", 0.0, 0.5, 0.4121], ["N", 0.1667, 0.8333, 0.4121], ["N", 0.0, 0.0, 0.4121], ["N", 0.1667, 0.3333, 0.4121], ["N", 0.3333, 0.6667, 0.4121], ["N", 0.3333, 0.1667, 0.4121], ["N", 0.5, 0.5, 0.4121], ["N", 0.6667, 0.8333, 0.4121], ["N", 0.5, 0.0, 0.4121], ["N", 0.6667, 0.3333, 0.4121], ["N", 0.8333, 0.6667, 0.4121], ["N", 0.8333, 0.1667, 0.4121], ["Ga", 0.0, 0.5, 0.371], ["Ga", 0.1667, 0.8333, 0.371], ["Ga", 0.0, 0.0, 0.371], ["Ga", 0.1667, 0.3333, 0.371], ["Ga", 0.3333, 0.6667, 0.371], ["Ga", 0.3333, 0.1667, 0.371], ["Ga", 0.5, 0.5, 0.371], ["Ga", 0.6667, 0.8333, 0.371], ["Ga", 0.5, 0.0, 0.371], ["Ga", 0.6667, 0.3333, 0.371], ["Ga", 0.8333, 0.6667, 0.371], ["Ga", 0.8333, 0.1667, 0.371], ["N", 0.1667, 0.6667, 0.3576], ["N", 0.3333, 1.0, 0.3576], ["N", 0.1667, 0.1667, 0.3576], ["N", 0.3333, 0.5, 0.3576], ["N", 0.5, 0.8333, 0.3576], ["N", 0.5, 0.3333, 0.3576], ["N", 0.6667, 0.6667, 0.3576], ["N", 0.8333, 1.0, 0.3576], ["N", 0.6667, 0.1667, 0.3576], ["N", 0.8333, 0.5, 0.3576], ["N", 0.0, 0.8333, 0.3576], ["N", 1.0, 0.3333, 0.3576], ["H", 0.3333, 1.0, 0.3362], ["H", 0.1667, 0.1667, 0.3362], ["H", 0.3333, 0.5, 0.3362], ["H", 0.5, 0.8333, 0.3362], ["H", 0.6667, 0.6667, 0.3362], ["H", 0.6667, 0.1667, 0.3362], ["H", 0.8333, 0.5, 0.3362], ["H", 0.0, 0.8333, 0.3362], ["H", 1.0, 0.3333, 0.3362], ["Ga", 0.01, 0.5051, 0.9993], ["Ga", 0.1753, 0.8426, 0.0001], ["Ga", 0.0014, 0.003, 0.9998], ["Ga", 0.165, 0.3357, 0.0009], ["Ga", 0.3407, 0.6797, 0.0009], ["Ga", 0.3329, 0.1691, 0.0003], ["Ga", 0.4978, 0.5068, 0.9962], ["Ga", 0.673, 0.8402, 0.0024], ["Ga", 0.5122, 0.0135, 0.001], ["Ga", 0.6743, 0.3405, 0.003], ["Ga", 0.8358, 0.6672, 0.9988], ["Ga", 0.8405, 0.1727, 0.003], ["N", 0.1738, 0.6764, 0.0138], ["N", 0.341, 0.0081, 0.0136], ["N", 0.1687, 0.1719, 0.0139], ["N", 0.3344, 0.5061, 0.0117], ["N", 0.5068, 0.8416, 0.0145], ["N", 0.5022, 0.3413, 0.0108], ["N", 0.6673, 0.6664, 0.012], ["N", 0.8372, 0.0044, 0.015], ["N", 0.6744, 0.1771, 0.0161], ["N", 0.8428, 0.5079, 0.0131], ["N", 0.0023, 0.8333, 0.0126], ["N", 0.006, 0.3404, 0.0151], ["Ga", 0.1674, 0.6679, 0.0545], ["Ga", 0.3343, 0.0007, 0.0546], ["Ga", 0.1663, 0.167, 0.0547], ["Ga", 0.3337, 0.5009, 0.054], ["Ga", 0.5008, 0.8347, 0.0551], ["Ga", 0.4997, 0.3346, 0.0539], ["Ga", 0.6666, 0.6657, 0.054], ["Ga", 0.8342, 0.0006, 0.0554], ["Ga", 0.6675, 0.1674, 0.0559], ["Ga", 0.8358, 0.5019, 0.0545], ["Ga", 0.0003, 0.833, 0.0541], ["Ga", 0.001, 0.3346, 0.0553], ["N", 0.0, 0.5, 0.068], ["N", 0.1667, 0.8333, 0.068], ["N", 0.0, 0.0, 0.068], ["N", 0.1667, 0.3333, 0.068], ["N", 0.3333, 0.6667, 0.068], ["N", 0.3333, 0.1667, 0.068], ["N", 0.5, 0.5, 0.068], ["N", 0.6667, 0.8333, 0.068], ["N", 0.5, 0.0, 0.068], ["N", 0.6667, 0.3333, 0.068], ["N", 0.8333, 0.6667, 0.068], ["N", 0.8333, 0.1667, 0.068], ["Ga", 0.0, 0.5, 0.1091], ["Ga", 0.1667, 0.8333, 0.1091], ["Ga", 0.0, 0.0, 0.1091], ["Ga", 0.1667, 0.3333, 0.1091], ["Ga", 0.3333, 0.6667, 0.1091], ["Ga", 0.3333, 0.1667, 0.1091], ["Ga", 0.5, 0.5, 0.1091], ["Ga", 0.6667, 0.8333, 0.1091], ["Ga", 0.5, 0.0, 0.1091], ["Ga", 0.6667, 0.3333, 0.1091], ["Ga", 0.8333, 0.6667, 0.1091], ["Ga", 0.8333, 0.1667, 0.1091], ["N", 0.1667, 0.6667, 0.1225], ["N", 0.3333, 1.0, 0.1225], ["N", 0.1667, 0.1667, 0.1225], ["N", 0.3333, 0.5, 0.1225], ["N", 0.5, 0.8333, 0.1225], ["N", 0.5, 0.3333, 0.1225], ["N", 0.6667, 0.6667, 0.1225], ["N", 0.8333, 1.0, 0.1225], ["N", 0.6667, 0.1667, 0.1225], ["N", 0.8333, 0.5, 0.1225], ["N", 0.0, 0.8333, 0.1225], ["N", 1.0, 0.3333, 0.1225], ["Ga", 0.1667, 0.6667, 0.1636], ["Ga", 0.3333, 1.0, 0.1636], ["Ga", 0.1667, 0.1667, 0.1636], ["Ga", 0.3333, 0.5, 0.1636], ["Ga", 0.5, 0.8333, 0.1636], ["Ga", 0.5, 0.3333, 0.1636], ["Ga", 0.6667, 0.6667, 0.1636], ["Ga", 0.8333, 1.0, 0.1636], ["Ga", 0.6667, 0.1667, 0.1636], ["Ga", 0.8333, 0.5, 0.1636], ["Ga", 0.0, 0.8333, 0.1636], ["Ga", 1.0, 0.3333, 0.1636], ["N", 0.0, 0.5, 0.1771], ["N", 0.1667, 0.8333, 0.1771], ["N", 0.0, 0.0, 0.1771], ["N", 0.1667, 0.3333, 0.1771], ["N", 0.3333, 0.6667, 0.1771], ["N", 0.3333, 0.1667, 0.1771], ["N", 0.5, 0.5, 0.1771], ["N", 0.6667, 0.8333, 0.1771], ["N", 0.5, 0.0, 0.1771], ["N", 0.6667, 0.3333, 0.1771], ["N", 0.8333, 0.6667, 0.1771], ["N", 0.8333, 0.1667, 0.1771], ["Ga", 0.0, 0.5, 0.2182], ["Ga", 0.1667, 0.8333, 0.2182], ["Ga", 0.0, 0.0, 0.2182], ["Ga", 0.1667, 0.3333, 0.2182], ["Ga", 0.3333, 0.6667, 0.2182], ["Ga", 0.3333, 0.1667, 0.2182], ["Ga", 0.5, 0.5, 0.2182], ["Ga", 0.6667, 0.8333, 0.2182], ["Ga", 0.5, 0.0, 0.2182], ["Ga", 0.6667, 0.3333, 0.2182], ["Ga", 0.8333, 0.6667, 0.2182], ["Ga", 0.8333, 0.1667, 0.2182], ["N", 0.1667, 0.6667, 0.2316], ["N", 0.3333, 1.0, 0.2316], ["N", 0.1667, 0.1667, 0.2316], ["N", 0.3333, 0.5, 0.2316], ["N", 0.5, 0.8333, 0.2316], ["N", 0.5, 0.3333, 0.2316], ["N", 0.6667, 0.6667, 0.2316], ["N", 0.8333, 1.0, 0.2316], ["N", 0.6667, 0.1667, 0.2316], ["N", 0.8333, 0.5, 0.2316], ["N", 0.0, 0.8333, 0.2316], ["N", 1.0, 0.3333, 0.2316], ["H", 0.3333, 1.0, 0.253], ["H", 0.1667, 0.1667, 0.253], ["H", 0.3333, 0.5, 0.253], ["H", 0.5, 0.8333, 0.253], ["H", 0.6667, 0.6667, 0.253], ["H", 0.6667, 0.1667, 0.253], ["H", 0.8333, 0.5, 0.253], ["H", 0.0, 0.8333, 0.253], ["H", 1.0, 0.3333, 0.253], ["O", 0.2397, 0.553, 0.9262], ["O", 0.0028, 0.3363, 0.9151], ["Al", 0.7293, 0.9457, 0.831], ["O", 0.4783, 0.6705, 0.7556], ["N", 0.9725, 0.5023, 0.8127], ["O", 0.4927, 0.9221, 0.7778], ["Al", 0.8413, 0.1274, 0.7147], ["O", 0.625, 0.1679, 0.7689], ["N", 0.6538, 0.808, 0.8057], ["Al", 0.2676, 0.0043, 0.9385], ["O", 0.4663, 0.5168, 0.9561], ["O", 0.816, 0.6479, 0.6247], ["Al", 0.5597, 0.681, 0.643], ["O", 0.5773, 0.183, 0.8698], ["O", 0.167, 0.0575, 0.9149], ["O", 0.9815, 0.7512, 0.6681], ["O", 0.6712, 0.3064, 0.7197], ["Si", 0.0062, 0.4671, 0.8466], ["O", 0.5916, 0.3817, 0.9194], ["O", 0.0877, 0.4629, 0.6433], ["O", 0.3941, 0.6869, 0.6272], ["Al", 0.5582, 0.0795, 0.8019], ["N", 0.5707, 0.045, 0.9633], ["N", 0.9157, 0.2962, 0.7356], ["Si", 0.5463, 0.0232, 0.748], ["Al", 0.7892, 0.7748, 0.7913], ["O", 0.6909, 0.808, 0.7208], ["Al", 0.5517, 0.741, 0.8849], ["O", 0.8109, 0.3051, 0.6737], ["Si", 0.6875, 0.842, 0.6882], ["O", 0.3713, 0.2218, 0.8717], ["O", 0.1147, 0.1817, 0.8735], ["N", 0.5423, 0.5319, 0.7147], ["Si", 0.9839, 0.6414, 0.8943], ["O", 0.1417, 0.3124, 0.9595], ["Al", 0.3535, 0.395, 0.7097], ["Al", 0.1884, 0.6913, 0.944], ["N", 0.5218, 0.1632, 0.6766], ["Al", 0.953, 0.0895, 0.6564], ["Si", 0.7135, 0.1935, 0.9524], ["O", 0.4201, 0.0107, 0.73], ["O", 0.9877, 0.92, 0.8641], ["Al", 0.5537, 0.2005, 0.9056], ["N", 0.9695, 0.9477, 0.6329], ["O", 0.5186, 0.8072, 0.9165], ["O", 0.3145, 0.2092, 0.7118], ["O", 0.4097, 0.059, 0.9179], ["N", 0.7192, 0.2131, 0.9172], ["Al", 0.474, 0.214, 0.8441], ["Al", 0.0342, 0.1105, 0.7955], ["Si", 0.1678, 0.3848, 0.6569], ["Si", 0.0637, 0.2935, 0.7444], ["N", 0.1466, 0.4501, 0.8408], ["O", 0.1499, 0.8368, 0.821], ["N", 0.4982, 0.9852, 0.6329], ["O", 0.2929, 0.3091, 0.9163], ["O", 0.2687, 0.742, 0.6679], ["Al", 0.3691, 0.3499, 0.6426], ["Al", 0.1238, 0.4458, 0.8014], ["O", 0.3837, 0.7345, 0.9614], ["O", 0.0921, 0.9444, 0.728], ["N", 0.7248, 0.7221, 0.6699], ["Si", 0.8509, 0.8232, 0.8822], ["N", 0.8469, 0.1577, 0.6306], ["O", 0.9207, 0.0652, 0.8304], ["Si", 0.4114, 0.8069, 0.6511], ["Al", 0.1412, 0.1501, 0.9464], ["O", 0.822, 0.6202, 0.7144], ["N", 0.0153, 0.7286, 0.7657], ["O", 0.5015, 0.5837, 0.9046], ["N", 0.3411, 0.1653, 0.6324], ["Si", 0.7087, 0.2248, 0.8468], ["O", 0.877, 0.488, 0.9117], ["O", 0.0996, 0.0933, 0.674], ["O", 0.8663, 0.6839, 0.8869], ["N", 0.3162, 0.4189, 0.6727], ["O", 0.3994, 0.0738, 0.8187], ["O", 0.1757, 0.871, 0.6292], ["Si", 0.9134, 0.3292, 0.6468], ["Si", 0.2268, 0.9963, 0.8096], ["Al", 0.1265, 0.093, 0.7105], ["Si", 0.8788, 0.7778, 0.6486], ["N", 0.864, 0.3278, 0.8649], ["O", 0.2186, 0.3883, 0.7309], ["Al", 0.0162, 0.6942, 0.803], ["O", 0.2253, 0.0009, 0.7757], ["Si", 0.6894, 0.5756, 0.6945], ["O", 0.7118, 0.3431, 0.9636], ["Si", 0.4843, 0.1406, 0.6425], ["N", 0.9919, 0.9931, 0.9612], ["O", 0.8251, 0.8621, 0.9129], ["O", 0.2443, 0.9727, 0.6784], ["N", 0.5276, 0.5042, 0.6275], ["N", 0.7964, 0.0135, 0.6801], ["Al", 0.5543, 0.8886, 0.9492], ["O", 0.1097, 0.7319, 0.9152], ["O", 0.3177, 0.6272, 0.8023], ["O", 0.6724, 0.0324, 0.7301], ["N", 0.0627, 0.5242, 0.9617], ["O", 0.8058, 0.6513, 0.9568], ["Al", 0.1688, 0.022, 0.6485], ["O", 0.0076, 0.137, 0.7268], ["Al", 0.3782, 0.0887, 0.7028], ["O", 0.6079, 0.2836, 0.6249], ["O", 0.8312, 0.6463, 0.8104], ["O", 0.4343, 0.7208, 0.8599], ["Al", 0.6801, 0.4705, 0.6361], ["O", 0.678, 0.8389, 0.9626], ["Si", 0.5974, 0.6623, 0.7387], ["N", 0.9539, 0.935, 0.7798], ["Al", 0.1547, 0.8011, 0.6646], ["O", 0.29, 0.1451, 0.9621], ["Al", 0.4204, 0.6317, 0.934], ["O", 0.2006, 0.3185, 0.6269], ["O", 0.2151, 0.8529, 0.9608], ["Al", 0.7827, 0.4634, 0.805], ["N", 0.6709, 0.4484, 0.6728], ["O", 0.0409, 0.6001, 0.8673], ["Al", 0.8475, 0.6164, 0.7496], ["Al", 0.6847, 0.9962, 0.6457], ["O", 0.717, 0.8234, 0.8658], ["N", 0.6495, 0.3121, 0.8248], ["Al", 0.4894, 0.7552, 0.7866], ["O", 0.7141, 0.6615, 0.7611], ["Al", 0.7687, 0.3095, 0.7482], ["O", 0.784, 0.4525, 0.7678], ["Si", 0.1015, 0.4205, 0.9419], ["N", 0.0789, 0.2859, 0.781], ["N", 0.6711, 0.0752, 0.8302], ["Si", 0.2412, 0.1898, 0.8918], ["Si", 0.6737, 0.3079, 0.6864], ["Al", 0.3099, 0.6076, 0.8387], ["O", 0.0168, 0.2666, 0.6703], ["Si", 0.0519, 0.0688, 0.8478], ["Al", 0.8349, 0.8438, 0.9481], ["N", 0.5414, 0.808, 0.6697], ["O", 0.8549, 0.2081, 0.9652], ["Si", 0.866, 0.3289, 0.9009], ["N", 0.1664, 0.1012, 0.822], ["Si", 0.0681, 0.9003, 0.7606], ["Al", 0.7547, 0.4837, 0.9389], ["O", 0.8708, 0.4186, 0.6235], ["O", 0.674, 0.847, 0.6242], ["Al", 0.4668, 0.4334, 0.9232]]}, "structure_after_r2scan": {"lattice_angstrom": [[9.567, 5.524, 0.0], [-9.567, 5.524, 0.0], [0.0, 0.0, 47.621]], "sites_fractional": [["Ga", 0.9849, 0.4886, 0.5915], ["Ga", 0.1642, 0.8332, 0.5913], ["Ga", 0.9875, 0.9854, 0.5924], ["Ga", 0.1647, 0.3274, 0.588], ["Ga", 0.3323, 0.6619, 0.5891], ["Ga", 0.3304, 0.1626, 0.5904], ["Ga", 0.501, 0.4983, 0.5877], ["Ga", 0.6663, 0.8345, 0.5859], ["Ga", 0.496, 0.9903, 0.5903], ["Ga", 0.6628, 0.3202, 0.5866], ["Ga", 0.8299, 0.6633, 0.5854], ["Ga", 0.8346, 0.1624, 0.5909], ["N", 0.1597, 0.6605, 0.5792], ["N", 0.3326, 0.9968, 0.5765], ["N", 0.1594, 0.1552, 0.5771], ["N", 0.3311, 0.4963, 0.5754], ["N", 0.495, 0.8289, 0.5745], ["N", 0.4957, 0.3276, 0.5748], ["N", 0.6647, 0.6666, 0.5739], ["N", 0.8352, 0.9994, 0.575], ["N", 0.6647, 0.1557, 0.5758], ["N", 0.8249, 0.4944, 0.5741], ["N", 0.9989, 0.8293, 0.5756], ["N", 0.9996, 0.3311, 0.5763], ["Ga", 0.1651, 0.6659, 0.5361], ["Ga", 0.3337, 0.0, 0.5354], ["Ga", 0.1654, 0.164, 0.5356], ["Ga", 0.3331, 0.4998, 0.5346], ["Ga", 0.4992, 0.8335, 0.5342], ["Ga", 0.4988, 0.3323, 0.5344], ["Ga", 0.6662, 0.6666, 0.5337], ["Ga", 0.8351, 0.0011, 0.5347], ["Ga", 0.6666, 0.1643, 0.5348], ["Ga", 0.8325, 0.4992, 0.5339], ["Ga", 0.0009, 0.8343, 0.5348], ["Ga", 0.9996, 0.3331, 0.5352], ["N", 0.0, 0.5, 0.5212], ["N", 0.1667, 0.8333, 0.5212], ["N", 0.0, 0.0, 0.5212], ["N", 0.1667, 0.3333, 0.5212], ["N", 0.3333, 0.6667, 0.5212], ["N", 0.3333, 0.1667, 0.5212], ["N", 0.5, 0.5, 0.5212], ["N", 0.6667, 0.8333, 0.5212], ["N", 0.5, 0.0, 0.5212], ["N", 0.6667, 0.3333, 0.5212], ["N", 0.8333, 0.6667, 0.5212], ["N", 0.8333, 0.1667, 0.5212], ["Ga", 0.0, 0.5, 0.4801], ["Ga", 0.1667, 0.8333, 0.4801], ["Ga", 0.0, 0.0, 0.4801], ["Ga", 0.1667, 0.3333, 0.4801], ["Ga", 0.3333, 0.6667, 0.4801], ["Ga", 0.3333, 0.1667, 0.4801], ["Ga", 0.5, 0.5, 0.4801], ["Ga", 0.6667, 0.8333, 0.4801], ["Ga", 0.5, 0.0, 0.4801], ["Ga", 0.6667, 0.3333, 0.4801], ["Ga", 0.8333, 0.6667, 0.4801], ["Ga", 0.8333, 0.1667, 0.4801], ["N", 0.1667, 0.6667, 0.4667], ["N", 0.3333, 1.0, 0.4667], ["N", 0.1667, 0.1667, 0.4667], ["N", 0.3333, 0.5, 0.4667], ["N", 0.5, 0.8333, 0.4667], ["N", 0.5, 0.3333, 0.4667], ["N", 0.6667, 0.6667, 0.4667], ["N", 0.8333, 1.0, 0.4667], ["N", 0.6667, 0.1667, 0.4667], ["N", 0.8333, 0.5, 0.4667], ["N", 0.0, 0.8333, 0.4667], ["N", 1.0, 0.3333, 0.4667], ["Ga", 0.1667, 0.6667, 0.4256], ["Ga", 0.3333, 1.0, 0.4256], ["Ga", 0.1667, 0.1667, 0.4256], ["Ga", 0.3333, 0.5, 0.4256], ["Ga", 0.5, 0.8333, 0.4256], ["Ga", 0.5, 0.3333, 0.4256], ["Ga", 0.6667, 0.6667, 0.4256], ["Ga", 0.8333, 1.0, 0.4256], ["Ga", 0.6667, 0.1667, 0.4256], ["Ga", 0.8333, 0.5, 0.4256], ["Ga", 0.0, 0.8333, 0.4256], ["Ga", 1.0, 0.3333, 0.4256], ["N", 0.0, 0.5, 0.4121], ["N", 0.1667, 0.8333, 0.4121], ["N", 0.0, 0.0, 0.4121], ["N", 0.1667, 0.3333, 0.4121], ["N", 0.3333, 0.6667, 0.4121], ["N", 0.3333, 0.1667, 0.4121], ["N", 0.5, 0.5, 0.4121], ["N", 0.6667, 0.8333, 0.4121], ["N", 0.5, 0.0, 0.4121], ["N", 0.6667, 0.3333, 0.4121], ["N", 0.8333, 0.6667, 0.4121], ["N", 0.8333, 0.1667, 0.4121], ["Ga", 0.0, 0.5, 0.371], ["Ga", 0.1667, 0.8333, 0.371], ["Ga", 0.0, 0.0, 0.371], ["Ga", 0.1667, 0.3333, 0.371], ["Ga", 0.3333, 0.6667, 0.371], ["Ga", 0.3333, 0.1667, 0.371], ["Ga", 0.5, 0.5, 0.371], ["Ga", 0.6667, 0.8333, 0.371], ["Ga", 0.5, 0.0, 0.371], ["Ga", 0.6667, 0.3333, 0.371], ["Ga", 0.8333, 0.6667, 0.371], ["Ga", 0.8333, 0.1667, 0.371], ["N", 0.1667, 0.6667, 0.3576], ["N", 0.3333, 1.0, 0.3576], ["N", 0.1667, 0.1667, 0.3576], ["N", 0.3333, 0.5, 0.3576], ["N", 0.5, 0.8333, 0.3576], ["N", 0.5, 0.3333, 0.3576], ["N", 0.6667, 0.6667, 0.3576], ["N", 0.8333, 1.0, 0.3576], ["N", 0.6667, 0.1667, 0.3576], ["N", 0.8333, 0.5, 0.3576], ["N", 0.0, 0.8333, 0.3576], ["N", 1.0, 0.3333, 0.3576], ["H", 0.3333, 1.0, 0.3362], ["H", 0.1667, 0.1667, 0.3362], ["H", 0.3333, 0.5, 0.3362], ["H", 0.5, 0.8333, 0.3362], ["H", 0.6667, 0.6667, 0.3362], ["H", 0.6667, 0.1667, 0.3362], ["H", 0.8333, 0.5, 0.3362], ["H", 0.0, 0.8333, 0.3362], ["H", 1.0, 0.3333, 0.3362], ["Ga", 0.0089, 0.5033, 0.9993], ["Ga", 0.1744, 0.8401, 0.9998], ["Ga", 0.0015, 0.0023, 0.9993], ["Ga", 0.1644, 0.3345, 0.0006], ["Ga", 0.34, 0.6776, 0.0008], ["Ga", 0.3322, 0.1669, 0.9998], ["Ga", 0.4968, 0.5048, 0.9961], ["Ga", 0.6727, 0.8386, 0.0021], ["Ga", 0.5118, 0.0107, 0.0007], ["Ga", 0.6735, 0.3382, 0.0027], ["Ga", 0.8343, 0.6648, 0.9984], ["Ga", 0.8398, 0.1714, 0.0028], ["N", 0.1734, 0.6747, 0.0139], ["N", 0.3404, 0.0061, 0.0135], ["N", 0.169, 0.1712, 0.0138], ["N", 0.334, 0.5045, 0.0118], ["N", 0.5064, 0.8396, 0.0145], ["N", 0.5017, 0.3395, 0.0108], ["N", 0.6666, 0.6647, 0.012], ["N", 0.837, 0.0034, 0.0149], ["N", 0.6737, 0.1753, 0.016], ["N", 0.8413, 0.5061, 0.0132], ["N", 0.0017, 0.8318, 0.0124], ["N", 0.0055, 0.3388, 0.0151], ["Ga", 0.1674, 0.6679, 0.0544], ["Ga", 0.3342, 0.0006, 0.0544], ["Ga", 0.1663, 0.167, 0.0545], ["Ga", 0.3335, 0.5005, 0.0538], ["Ga", 0.5008, 0.8344, 0.055], ["Ga", 0.4995, 0.3344, 0.0536], ["Ga", 0.6665, 0.6655, 0.0538], ["Ga", 0.8342, 0.0006, 0.0552], ["Ga", 0.6673, 0.1672, 0.0558], ["Ga", 0.8356, 0.5019, 0.0544], ["Ga", 0.0001, 0.8327, 0.0538], ["Ga", 0.001, 0.3344, 0.0552], ["N", 0.0, 0.5, 0.068], ["N", 0.1667, 0.8333, 0.068], ["N", 0.0, 0.0, 0.068], ["N", 0.1667, 0.3333, 0.068], ["N", 0.3333, 0.6667, 0.068], ["N", 0.3333, 0.1667, 0.068], ["N", 0.5, 0.5, 0.068], ["N", 0.6667, 0.8333, 0.068], ["N", 0.5, 0.0, 0.068], ["N", 0.6667, 0.3333, 0.068], ["N", 0.8333, 0.6667, 0.068], ["N", 0.8333, 0.1667, 0.068], ["Ga", 0.0, 0.5, 0.1091], ["Ga", 0.1667, 0.8333, 0.1091], ["Ga", 0.0, 0.0, 0.1091], ["Ga", 0.1667, 0.3333, 0.1091], ["Ga", 0.3333, 0.6667, 0.1091], ["Ga", 0.3333, 0.1667, 0.1091], ["Ga", 0.5, 0.5, 0.1091], ["Ga", 0.6667, 0.8333, 0.1091], ["Ga", 0.5, 0.0, 0.1091], ["Ga", 0.6667, 0.3333, 0.1091], ["Ga", 0.8333, 0.6667, 0.1091], ["Ga", 0.8333, 0.1667, 0.1091], ["N", 0.1667, 0.6667, 0.1225], ["N", 0.3333, 1.0, 0.1225], ["N", 0.1667, 0.1667, 0.1225], ["N", 0.3333, 0.5, 0.1225], ["N", 0.5, 0.8333, 0.1225], ["N", 0.5, 0.3333, 0.1225], ["N", 0.6667, 0.6667, 0.1225], ["N", 0.8333, 1.0, 0.1225], ["N", 0.6667, 0.1667, 0.1225], ["N", 0.8333, 0.5, 0.1225], ["N", 0.0, 0.8333, 0.1225], ["N", 1.0, 0.3333, 0.1225], ["Ga", 0.1667, 0.6667, 0.1636], ["Ga", 0.3333, 1.0, 0.1636], ["Ga", 0.1667, 0.1667, 0.1636], ["Ga", 0.3333, 0.5, 0.1636], ["Ga", 0.5, 0.8333, 0.1636], ["Ga", 0.5, 0.3333, 0.1636], ["Ga", 0.6667, 0.6667, 0.1636], ["Ga", 0.8333, 1.0, 0.1636], ["Ga", 0.6667, 0.1667, 0.1636], ["Ga", 0.8333, 0.5, 0.1636], ["Ga", 0.0, 0.8333, 0.1636], ["Ga", 1.0, 0.3333, 0.1636], ["N", 0.0, 0.5, 0.1771], ["N", 0.1667, 0.8333, 0.1771], ["N", 0.0, 0.0, 0.1771], ["N", 0.1667, 0.3333, 0.1771], ["N", 0.3333, 0.6667, 0.1771], ["N", 0.3333, 0.1667, 0.1771], ["N", 0.5, 0.5, 0.1771], ["N", 0.6667, 0.8333, 0.1771], ["N", 0.5, 0.0, 0.1771], ["N", 0.6667, 0.3333, 0.1771], ["N", 0.8333, 0.6667, 0.1771], ["N", 0.8333, 0.1667, 0.1771], ["Ga", 0.0, 0.5, 0.2182], ["Ga", 0.1667, 0.8333, 0.2182], ["Ga", 0.0, 0.0, 0.2182], ["Ga", 0.1667, 0.3333, 0.2182], ["Ga", 0.3333, 0.6667, 0.2182], ["Ga", 0.3333, 0.1667, 0.2182], ["Ga", 0.5, 0.5, 0.2182], ["Ga", 0.6667, 0.8333, 0.2182], ["Ga", 0.5, 0.0, 0.2182], ["Ga", 0.6667, 0.3333, 0.2182], ["Ga", 0.8333, 0.6667, 0.2182], ["Ga", 0.8333, 0.1667, 0.2182], ["N", 0.1667, 0.6667, 0.2316], ["N", 0.3333, 1.0, 0.2316], ["N", 0.1667, 0.1667, 0.2316], ["N", 0.3333, 0.5, 0.2316], ["N", 0.5, 0.8333, 0.2316], ["N", 0.5, 0.3333, 0.2316], ["N", 0.6667, 0.6667, 0.2316], ["N", 0.8333, 1.0, 0.2316], ["N", 0.6667, 0.1667, 0.2316], ["N", 0.8333, 0.5, 0.2316], ["N", 0.0, 0.8333, 0.2316], ["N", 1.0, 0.3333, 0.2316], ["H", 0.3333, 1.0, 0.253], ["H", 0.1667, 0.1667, 0.253], ["H", 0.3333, 0.5, 0.253], ["H", 0.5, 0.8333, 0.253], ["H", 0.6667, 0.6667, 0.253], ["H", 0.6667, 0.1667, 0.253], ["H", 0.8333, 0.5, 0.253], ["H", 0.0, 0.8333, 0.253], ["H", 1.0, 0.3333, 0.253], ["O", 0.2347, 0.5489, 0.9262], ["O", 0.999, 0.332, 0.9151], ["Al", 0.7229, 0.9488, 0.8288], ["O", 0.4704, 0.6699, 0.7554], ["N", 0.9657, 0.4999, 0.8129], ["O", 0.4797, 0.9171, 0.7782], ["Al", 0.8293, 0.1177, 0.7167], ["O", 0.6137, 0.1633, 0.7689], ["N", 0.6452, 0.8055, 0.8052], ["Al", 0.2639, 0.9973, 0.9381], ["O", 0.4612, 0.5086, 0.9561], ["O", 0.8116, 0.646, 0.625], ["Al", 0.5553, 0.6808, 0.6432], ["O", 0.5694, 0.177, 0.8698], ["O", 0.1636, 0.0472, 0.9145], ["O", 0.9773, 0.75, 0.6682], ["O", 0.6648, 0.3043, 0.7197], ["Si", 0.0001, 0.4626, 0.8465], ["O", 0.5849, 0.3732, 0.9197], ["O", 0.0838, 0.4633, 0.6424], ["O", 0.3911, 0.6875, 0.6269], ["Al", 0.5466, 0.0752, 0.8019], ["N", 0.5709, 0.0386, 0.9632], ["N", 0.9036, 0.2883, 0.7362], ["Si", 0.534, 0.0177, 0.7485], ["Al", 0.7826, 0.7728, 0.7916], ["O", 0.6858, 0.805, 0.721], ["Al", 0.5419, 0.7266, 0.8844], ["O", 0.8059, 0.3066, 0.6732], ["Si", 0.6814, 0.8404, 0.6886], ["O", 0.3648, 0.2201, 0.8721], ["O", 0.103, 0.171, 0.8742], ["N", 0.5344, 0.5309, 0.7148], ["Si", 0.9794, 0.6356, 0.8946], ["O", 0.1395, 0.3101, 0.9598], ["Al", 0.3451, 0.3944, 0.7098], ["Al", 0.1847, 0.6857, 0.9436], ["N", 0.5168, 0.1621, 0.6768], ["Al", 0.9469, 0.0874, 0.6572], ["Si", 0.7113, 0.1884, 0.9522], ["O", 0.4097, 0.0072, 0.7301], ["O", 0.9775, 0.9103, 0.8633], ["Al", 0.5494, 0.1923, 0.9057], ["N", 0.9653, 0.9466, 0.6331], ["O", 0.5168, 0.7964, 0.9166], ["O", 0.3082, 0.2088, 0.7117], ["O", 0.4071, 0.0501, 0.9182], ["N", 0.7159, 0.2071, 0.9171], ["Al", 0.4676, 0.2121, 0.8444], ["Al", 0.0286, 0.1075, 0.7955], ["Si", 0.1636, 0.3856, 0.6563], ["Si", 0.0537, 0.2891, 0.7448], ["N", 0.1384, 0.4421, 0.8408], ["O", 0.1439, 0.8335, 0.8209], ["N", 0.4938, 0.9846, 0.6328], ["O", 0.2796, 0.2962, 0.9173], ["O", 0.2631, 0.7399, 0.6675], ["Al", 0.3645, 0.3495, 0.643], ["Al", 0.1168, 0.441, 0.8016], ["O", 0.3833, 0.728, 0.9617], ["O", 0.0864, 0.9426, 0.7281], ["N", 0.7193, 0.721, 0.67], ["Si", 0.8429, 0.8133, 0.8821], ["N", 0.8408, 0.1535, 0.6306], ["O", 0.9123, 0.0608, 0.8305], ["Si", 0.4065, 0.8059, 0.6511], ["Al", 0.1432, 0.1495, 0.9457], ["O", 0.8148, 0.6184, 0.7149], ["N", 0.0082, 0.7256, 0.7655], ["O", 0.4876, 0.5682, 0.9042], ["N", 0.3364, 0.1649, 0.6323], ["Si", 0.7014, 0.2236, 0.8466], ["O", 0.8728, 0.4825, 0.9122], ["O", 0.0932, 0.0915, 0.6744], ["O", 0.8601, 0.6753, 0.8873], ["N", 0.3105, 0.4192, 0.6726], ["O", 0.392, 0.0722, 0.8189], ["O", 0.1706, 0.8704, 0.6292], ["Si", 0.9084, 0.3254, 0.6468], ["Si", 0.2194, 0.9933, 0.8098], ["Al", 0.12, 0.0918, 0.7111], ["Si", 0.8742, 0.7766, 0.6491], ["N", 0.857, 0.324, 0.8649], ["O", 0.2069, 0.3838, 0.7303], ["Al", 0.0095, 0.6916, 0.8029], ["O", 0.2176, 0.9981, 0.776], ["Si", 0.6825, 0.5736, 0.6951], ["O", 0.7084, 0.3376, 0.9636], ["Si", 0.4795, 0.1396, 0.6428], ["N", 0.9935, 0.9925, 0.9609], ["O", 0.827, 0.8598, 0.9127], ["O", 0.2406, 0.9729, 0.6781], ["N", 0.5221, 0.5042, 0.6275], ["N", 0.79, 0.0125, 0.6808], ["Al", 0.5531, 0.8815, 0.9488], ["O", 0.1057, 0.7275, 0.9154], ["O", 0.308, 0.6211, 0.8023], ["O", 0.6585, 0.0216, 0.7309], ["N", 0.0602, 0.5207, 0.9618], ["O", 0.8019, 0.6449, 0.957], ["Al", 0.1631, 0.0211, 0.6489], ["O", 0.9989, 0.1325, 0.7272], ["Al", 0.3728, 0.0888, 0.7029], ["O", 0.6036, 0.284, 0.6253], ["O", 0.8248, 0.645, 0.8104], ["O", 0.4221, 0.7121, 0.8606], ["Al", 0.6714, 0.4704, 0.6367], ["O", 0.6793, 0.8361, 0.9626], ["Si", 0.5902, 0.6602, 0.7392], ["N", 0.9465, 0.9329, 0.7797], ["Al", 0.1508, 0.8009, 0.6648], ["O", 0.2896, 0.1404, 0.9618], ["Al", 0.4151, 0.6231, 0.9339], ["O", 0.1977, 0.3192, 0.6265], ["O", 0.2138, 0.8476, 0.9609], ["Al", 0.7753, 0.462, 0.8056], ["N", 0.6647, 0.4475, 0.6732], ["O", 0.0378, 0.5948, 0.8679], ["Al", 0.8387, 0.6127, 0.7502], ["Al", 0.6787, 0.9938, 0.6463], ["O", 0.7052, 0.8026, 0.8664], ["N", 0.6417, 0.3132, 0.8258], ["Al", 0.4787, 0.7508, 0.7868], ["O", 0.7053, 0.6579, 0.7616], ["Al", 0.759, 0.3059, 0.7486], ["O", 0.775, 0.4486, 0.7683], ["Si", 0.0967, 0.4158, 0.9419], ["N", 0.0733, 0.2826, 0.7811], ["N", 0.6649, 0.0761, 0.8293], ["Si", 0.2316, 0.1799, 0.8917], ["Si", 0.6691, 0.307, 0.6865], ["Al", 0.2992, 0.6017, 0.8389], ["O", 0.0117, 0.267, 0.6693], ["Si", 0.0417, 0.061, 0.8479], ["Al", 0.8363, 0.8434, 0.9477], ["N", 0.5364, 0.8076, 0.6696], ["O", 0.8538, 0.2062, 0.9651], ["Si", 0.862, 0.3243, 0.9008], ["N", 0.1585, 0.0975, 0.8224], ["Si", 0.0604, 0.897, 0.7607], ["Al", 0.749, 0.4775, 0.9388], ["O", 0.8668, 0.4114, 0.6225], ["O", 0.6702, 0.8465, 0.6243], ["Al", 0.457, 0.421, 0.9232]]}, "definitions": "The barrier for holes is the channel's valence edge less the insulator's, and that for electrons is the insulator's conduction edge less the channel's. By our own rule, the glass's valence edge passes over one filled level for every 20 anions, which in oxides usually puts it 0.2 to 0.7 eV under the highest, and with nitrogen can put it further. Its conduction edge passes over up to as many empty levels that are spread over fewer than ten atoms.", "run_times": ["r²SCAN and HSE06 on the channel's crystal (4 atoms): 11 s on 16 vCPUs (Intel Xeon).", "melt, quench and vibrations of the glass with PET-MAD, 6 runs (124 atoms): 3,126 to 3,215 s each on 4 vCPUs (AMD EPYC).", "r²SCAN relaxation of the glass in the DFT code, 6 runs (124 atoms): 217 to 723 s each on 16 vCPUs (AMD EPYC).", "levels of the glass in the DFT code, once with HSE06 and twice with dielectric-dependent PBE0, 6 runs (124 atoms): 172 to 326 s each on 16 vCPUs (AMD EPYC, Intel Xeon).", "melt and quench of the insulator on the channel with PET-MAD, 10 runs (312 atoms): 786 to 1,884 s each on 16 vCPUs (AMD EPYC, Intel Xeon).", "r²SCAN relaxation of the stack in the DFT code, 10 runs (402 atoms): 315 to 1,106 s each on 16 vCPUs (AMD EPYC, Intel Xeon)."]}